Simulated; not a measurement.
{"formula": "MnRhGe", "space_group": "P-62m", "property": "magnetocrystalline anisotropy and orbital moments", "method": {"name": "r²SCAN with spin–orbit coupling, in the projected form, by second variation, summed by tetrahedra, without the spins' canting", "program": "dft", "known_error": "On 20 ferromagnetic metals in our tests, given their measured structures and orders, it had the measured easy direction for 16 and the anisotropy constant within a factor of two for 10, but another order can reverse its sign. r²SCAN has no unique form for spins that can tilt. On 60 random magnets with small cells, in the DFT code but with smearing, older PAW data and coarser k-meshes, the spin–orbit part in its multicollinear form, which we trust less, differed from the projected form's by a median of 21%, and had the other sign for 6."}, "notes": ["The anisotropy is for 0 K, and includes the dipolar energy. We haven't tested the orbital moments against measurements.", "An element's sites are numbered as they come in the structure.", "The remaining notes are on the crystal's structure and ground state.", "r²SCAN can give a metal moments that are too large, or that the real one lacks, and can choose the wrong order.", "r²SCAN's large moments on Mn made several metals' volumes over 5% too large in our tests."], "structure": {"cell": {"a": 6.509, "c": 3.624}, "sites": [["Mn", "3f", 0.4081, 0, 0], ["Rh", "3g", 0.7433, 0, 0.5], ["Ge", "1a", 0, 0, 0], ["Ge", "2d", "1/3", "2/3", 0.5]], "relaxed_in": "r²SCAN", "starting_structure": "a calculated one from the Materials Project"}, "values": {"anisotropy_constant_MJ_per_m3": -0.85, "anisotropy_energy_meV_per_magnetic_atom": -0.23, "easy_plane_at_right_angles_to": "c", "direction_is_clear_of_the_k_point_error": true, "field_that_turns_it_out_of_the_plane_T": 2.0, "spin_magnetisation_T": 1.06, "orbital_moments_μB": {"spins along c": {"Mn": 0.019, "Rh": 0.019, "Ge2": 0.003}, "spins along a": {"Mn": 0.02, "Rh": 0.013, "Ge2": 0.001}}}, "ground_state": {"method": "r²SCAN", "program": "dft", "energy_above_hull_meV_per_atom": 0, "magnetic_order": "ferromagnetic"}, "notes_on_the_results": {"notes": ["Spin–orbit coupling is added to the collinear state by second variation. In r²SCAN the spin moments within atomic spheres are Mn 3.91, Rh 0.23, Ge1 −0.03, Ge2 −0.14 μB.", "The spins lie in the plane at right angles to c. Along c they cost 0.235 meV per magnetic atom more, so K = −0.85 MJ/m³, to within about 0.02 from the k-points and how they are summed.", "In meV per magnetic atom, the energy along a less that along c is made of −0.221 from spin–orbit coupling in second variation with smearing, −0.008 from removing the smearing and −0.006 from the dipolar fields between the atoms (without a sample's shape). Half the change in each element's spin–orbit energy is Mn −0.001, Rh −0.212, Ge −0.009. That splits what two elements cause together equally between them, and would add up to the first part if second order were exact.", "Orbital moments are means over a site's atoms, projected on orthogonalised (Löwdin) atomic orbitals, in second variation, and positive where parallel to the atom's spin.", "As a magnet it has no easy axis, and so no magnetic hardness.", "The dipolar part is summed over the spin density of the run without spin–orbit coupling. It leaves out each atom's field on itself, taking an atom to be all the points that lie nearest to it.", "In its projected form, r²SCAN sees the spin density only along the direction that is being tested, so a tilt of the spins away from that direction has no exchange field. Symmetry lets the spins cant when they lie along some of these directions. The projected form leaves out the energy of that canting, which can exceed the whole anisotropy, and reverse its sign.", "The finest k-mesh has 9,720 points. The directions' energies are summed on it by tetrahedra, which have no smearing but converge more slowly with the k-mesh. The density, the spin and orbital moments and the elements' shares have a Gaussian smearing of 0.1 eV. The PAW data and the cutoff, of 528 eV, are the defaults of the DFT code."]}, "run_times": {"this_property": ["r²SCAN single point (9 atoms, 360 k-points, spin-polarised): 25 s on 4 vCPUs (Intel Xeon).", "NumPy and SciPy, dipolar sum over the spin density: 4 s on 4 vCPUs (Intel Xeon).", "r²SCAN single point with force-theorem magnetic anisotropy, continued from the converged state, 2 runs (9 atoms, 360 k-points, spin-polarised): 3.8 min (2,880-point k-mesh for the non-self-consistent bands) and 8.0 min (9,720-point k-mesh for the non-self-consistent bands) on 4 vCPUs (Intel Xeon).", "Together these used 49 vCPU-minutes."]}}